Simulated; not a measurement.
{"formula": "Ba2Pd6CuGe", "space_group": "C2/m", "property": "relaxed structure and formation energy", "method": {"name": "r²SCAN", "program": "dft", "known_error": "On alloys and other crystals with few anions or none in our tests, it missed measured formation enthalpies by 0.05 eV per atom and volumes by 1.5% on average. Its competing phases and elements may have used any of our builds. Put on one zero, their energies agreed within 0.13 meV per atom in nine of ten, but about one magnetic run in fifty ended in another state."}, "notes": ["A learned potential took the relaxation's first steps, and DFT finished it. No distortion of lower symmetry was looked for, except any that an order of spins or orbitals brings, so the crystal may be unstable against one.", "The hull is built from a list of measured and predicted phases of these elements, in the same method. Most of those were relaxed by a learned potential and then loosely by DFT, which in a few left the potential's cell as it was.", "In our tests the cohesive energies of 22 transition metals missed by 0.4 eV per atom on average, and a compound carries its elements' errors in proportion.", "The states at the Fermi level are averaged over about 0.1 eV.", "A label such as Pd1 counts that element's sites, in the structure's order.", "The formation energy is relative to bcc Ba, fcc Pd (ferromagnetic in r²SCAN, unlike the real metal; the moments lower that metal by about 10 meV per Pd atom), fcc Cu and diamond Ge.", "Our list of phases has no other structure of this formula, so none was compared."], "structure": {"cell": {"a": 12.174, "b": 5.615, "c": 8.298, "beta": 131.16}, "sites": [["Ba", "4i", 0.2608, 0, 0.8077], ["Pd", "4i", 0.2493, 0, 0.3853], ["Pd", "8j", 0.0184, 0.2453, 0.2775], ["Cu", "2a", 0, 0, 0], ["Ge", "2d", 0, 0.5, 0.5]], "relaxed_in": "r²SCAN", "before_relaxation": {"source": "a calculated one from the Alexandria database", "space_group": "C2/m", "cell": {"a": 12.296, "b": 5.706, "c": 8.376, "beta": 130.88}, "sites": [["Ba", "4i", 0.2618, 0, 0.807], ["Pd", "4i", 0.2496, 0, 0.3868], ["Pd", "8j", 0.0188, 0.2448, 0.2791], ["Cu", "2a", 0, 0, 0], ["Ge", "2d", 0, 0.5, 0.5]]}}, "values": {"formation_energy_eV_per_atom": -0.505, "energy_above_hull_meV_per_atom": 61, "cohesive_energy_eV_per_atom": 4.15, "band_gap_eV": 0.0, "states_at_fermi_level_per_eV_per_atom": 0.33, "unenhanced_sommerfeld_coefficient_mJ_per_K2_per_mol_of_atoms": 0.77, "density_g_per_cm3": 8.16, "volume_Å3_per_atom": 21.35, "magnetic_order": "none", "dimensions_of_bonding": 3, "is_polar": false, "nearest_neighbours_Å": {"Pd–Ge": 2.46, "Pd–Cu": 2.56, "Ba–Pd": 3.19}, "neighbours": {"Ba": "11 Pd at 3.19 to 3.59 Å and 2 Cu at 3.58 Å", "Pd1": "1 Ge at 2.53 Å, 1 Cu at 2.58 Å, 4 Pd (2 at 2.70 and 2 at 2.73 Å) and 3 Ba (2 at 3.19 and 1 at 3.41 Å) [2 more Pd at 3.39 Å]", "Pd2": "1 Ge at 2.46 Å, 1 Cu at 2.56 Å, 4 Pd at 2.70 to 2.86 Å and 4 Ba at 3.28 to 3.59 Å", "Cu": "6 Pd (4 at 2.56 and 2 at 2.58 Å) and 4 Ba at 3.58 Å", "Ge": "6 Pd (4 at 2.46 and 2 at 2.53 Å)"}, "shortest_distances_of_other_pairs_Å": {"Ba–Ge": 3.72}, "lowest_mixture_of_other_formulas": [{"formula": "BaPd3Ge", "space_group": "I4_1md", "share_of_atoms": 0.4, "formation_energy_eV_per_atom": -0.681, "structure_is_by_analogy": true}, {"formula": "BaPd2", "space_group": "Fd-3m", "share_of_atoms": 0.36, "formation_energy_eV_per_atom": -0.648, "structure_is_from": "the Materials Project"}, {"formula": "Pd6Cu5Ge", "space_group": "Cmmm", "share_of_atoms": 0.24, "formation_energy_eV_per_atom": -0.249, "structure_is_from": "OQMD"}], "energy_above_that_mixture_meV_per_atom": 61}, "notes_on_the_results": {"notes": ["No lower state came from starting with parallel spins."]}, "run_times": {"relaxation_and_ground_state": ["The learned potential PET-MAD, first guess at the structure, which DFT may not use (10 atoms): 16 s on 4 vCPUs (Intel Xeon).", "r²SCAN single point, 2 runs (10 atoms): 15 s (180 k-points, light settings) and 25 s (45 k-points, spin-polarised) on 4 vCPUs.", "r²SCAN single point, 3 runs (10 atoms): from 10 s (180 k-points, spin-polarised, light settings) to 17 s (486 k-points) on 16 vCPUs, summing to 39 s.", "r²SCAN relaxation (10 atoms, 180 k-points, 5 steps): 15 s on 16 vCPUs (AMD EPYC).", "r²SCAN single point with band energies (10 atoms, 245 k-points, bands at 300 k-points): 18 s on 16 vCPUs (Intel Xeon).", "Together these used 23 vCPU-minutes."]}}